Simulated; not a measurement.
{"formula": "Ba3Sc4O9", "space_group": "R-3m", "property": "point defect", "of": {"defect": "interstitial H"}, "method": {"name": "HSE06 supercell at one k-point, with the atoms held where r²SCAN left them after a search in PBEsol, and corrected for its size", "program": "VASP 6.6.1, with our DFT code for the band gap and the permittivities, and pydefect 0.10.1 for the correction", "known_error": "Hydrogen's levels were 0.09 eV from measured ones on average in eight semiconductors, though in wide gaps it came out deep where a shallow state is also seen."}, "notes": ["Charges from +1 to −1 were calculated, in a supercell of 64 atoms whose images lie 10.4 Å apart. There, at one mean-value k-point, away from Γ, VASP relaxed twelve defect structures with PBEsol, and then, with r²SCAN, the best at each charge that the defect held. A relaxation stops, often at its first step in the second functional, once it is predicted to gain under 4 meV more in the first or 8 meV in the second, and that gain is counted. One that runs out of steps may have up to 50 meV left. The size correction (after Kumagai and Oba) uses a static permittivity of 24 to 31 by axis.", "Only its likeliest places were calculated, so a lower one may have been missed. Only the nearest neighbours are listed, so longer bonds may be left out.", "The remaining notes are on the crystal's structure and ground state.", "The gap in r²SCAN is typically 20 to 30% too narrow, by our tests."], "caution": "Some of these results are doubtful; see the notes after them.", "values": {"host_band_gap_eV": 4.95, "stable_charges": [1, -1], "transition_levels": [{"charges": "+1/-1", "above_valence_band_eV": 3.1, "below_conduction_band_eV": 1.85}]}, "structure": {"cell": {"a": 5.789, "c": 23.816}, "sites": [["Ba", "3a", 0, 0, 0], ["Ba", "6c", 0, 0, 0.4211], ["Sc", "6c", 0, 0, 0.1577], ["Sc", "6c", 0, 0, 0.2821], ["O", "9e", 0.5, 0, 0], ["O", "18h", 0.1614, 0.8386, 0.7769]], "relaxed_in": "r²SCAN", "starting_structure": "a calculated one, made by putting other elements into a structure from the Materials Project or the Crystallography Open Database and relaxing it with the learned potential PET-OMat"}, "ground_state": {"method": "r²SCAN", "program": "our DFT code", "energy_above_hull_meV_per_atom": 0, "magnetic_order": "none"}, "notes_on_the_results": {"notes": ["VASP then ran HSE06 on four of the defect's structures and on the perfect cell, with the atoms held. Those are the states that were stable in r²SCAN or might become so, and the hybrid hasn't tested any other charge. The valence-band top is the perfect cell's highest level, moved by r²SCAN's step from its k-point to the true top, and the gap of 5.0 eV is HSE06's by our DFT code.", "As the Fermi level rises through the gap, the defect's charge goes from +1 to −1. (+1/−1) lies 3.10 eV above the valence-band top and 1.85 eV below the conduction-band bottom. It takes more than one electron at once (negative U), and there the charge 0 lies 1.31 eV higher.", "Counting from the valence-band top, the study from r²SCAN's energies, in the same gap, has (+1/−1) at 3.01 eV.", "At a charge of +1, it has 1 O at 0.99 Å. At a charge of −1, it has 2 Sc at 2.17 Å, 2 O at 2.33 Å and 2 Ba at 2.38 Å.", "HSE06 often makes so wide a gap too narrow, by a few tenths of an eV or, in the widest, by over 2 eV, so levels may lie further from one edge or both than is given, and one just inside the true gap may be missed."]}, "run_times": {"this_property": ["Our DFT code, r²SCAN single point (16 atoms, 49 k-points): 5 s on 4 vCPUs (AMD EPYC).", "Our DFT code, HSE06 single point with band energies (16 atoms, 25 k-points, bands at 4 k-points): 52 s on 16 vCPUs (AMD EPYC).", "Our DFT code, r²SCAN single point with band energies (16 atoms, 108 k-points, bands at 4 k-points): 9 s on 4 vCPUs (AMD EPYC).", "Our DFT code, r²SCAN DFPT Γ-point phonons, permittivity and Born charges with their ground state (16 atoms, 49 k-points, further k-points of its own for the field's response): 27 s on 16 vCPUs (AMD EPYC).", "pydefect, finite-size charge corrections, 18 runs: 2 to 3 s each on 4 vCPUs (AMD EPYC), summing to 40 s.", "Its runs, timed or not, include those on the perfect crystal, and the semilocal search for the defect's structures."]}}